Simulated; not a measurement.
{"formula": "MnFeSi", "space_group": "P3m1", "property": "magnetic ground state among collinear orders", "method": {"name": "r²SCAN", "program": "dft", "known_error": "On metals of V to Ni other than oxides and halides in our tests, it told rightly whether a magnet has a net moment or is an antiferromagnet in 82 of 96, made strong magnets' net moments 14% too large on average, and gave moments to 13 of 22 that have no magnetic order. Its competing phases and elements may have used one too. Put on one zero, their energies agreed within 0.13 meV per atom in nine of ten, but about one magnetic run in fifty ended in another state."}, "notes": ["The moments are spins alone, and a site's is that within a sphere whose radius is about 0.4 of its atom's shortest bond.", "A label such as Mn1 counts that element's sites, in the structure's order.", "The polarisation is averaged over about 0.1 eV.", "r²SCAN puts the magnetic metals Cr, Fe and Co too low in energy beside many of their compounds, so one that has been made can seem unstable, most of all where that element is among its competing phases.", "In our tests r²SCAN made most magnetic metals' net moments too large, a few by over half. A weak moment can be several times too large, and even a large one may not be real."], "caution": "Some of these results are doubtful; see the notes after them.", "values": {"magnetic_order": "ferrimagnetic", "kind_of_order_is_decided_in_this_method": false, "net_moment_μB_per_formula_unit": 1.0, "magnetisation_T": 0.36, "site_moments_μB": {"Mn1": 2.66, "Mn2": -1.25, "Fe2": 0.64}, "spin_polarisation_at_fermi_level_percent": 99, "whole_band_gap_of_the_insulating_spin_eV": 1.09, "list_of_orders": [{"order": "the ground state's order (spins opposed in all of the Mn1–Mn2 pairs at 2.40 Å and all at 4.61 Å)", "energy_meV_per_magnetic_atom": 0}, {"order": "spins opposed in 2/3 of the Mn1–Mn2 pairs at 2.40 Å and 2/3 at 4.61 Å (0.4 to 2.5 μB on Mn)", "energy_meV_per_magnetic_atom": 5.0}, {"order": "spins opposed in all of the Mn1–Mn2 pairs at 2.40 Å and none at 4.61 Å", "energy_meV_per_magnetic_atom": 8.5}, {"order": "spins opposed in 2/3 of the Mn1–Mn2 pairs at 2.40 Å and 1/3 at 4.61 Å (0.3 to 2.5 μB on Mn)", "energy_meV_per_magnetic_atom": 14.8}]}, "structure": {"cell": {"a": 3.913, "c": 4.825}, "sites": [["Mn", "1a", 0, 0, 0], ["Mn", "1b", "1/3", "2/3", 0.166], ["Fe", "1a", 0, 0, 0.4995], ["Fe", "1c", "2/3", "1/3", 0.823], ["Si", "1b", "1/3", "2/3", 0.6713], ["Si", "1c", "2/3", "1/3", 0.3283]], "relaxed_in": "r²SCAN", "starting_structure": "a calculated one from the Alexandria database"}, "ground_state": {"method": "r²SCAN", "program": "dft", "energy_above_hull_meV_per_atom": 133}, "notes_on_the_results": {"notes": ["By their coarse meshes of k-points, the list's energies can be several meV off.", "The crystal lies 133 meV per atom above another structure of this formula, one built by analogy with a form of MnNiSi, in space group Pnma.", "The magnetic order is undecided, since the lowest states are too close to rank with confidence. One of them has opposed spins and no net moment, and the values are for another. Spins are opposed in all of the Mn1–Mn2 pairs at 2.40 Å and in none of the Fe2–Mn1 pairs at 2.42 Å.", "This is the lowest state found from 38 collinear starts. The list's distances and energies, per magnetic atom, are from rougher runs with fewer k-points, on the structure relaxed from parallel spins. With the two compared states relaxed and with the full k-points, this state lies 29 meV per magnetic atom below parallel spins. The list leaves out the state without moments, which lies at +454. The atoms that count as magnetic here are all of the Mn and half of the Fe.", "This order's structure is far from that of the state with which it's compared, and no relaxation from it ended with parallel spins, so their difference needn't be a coupling of the spins.", "It is a half-metal, with its gap in the minority spin."]}}